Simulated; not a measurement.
{"series": "the O vacancy + H₂ → 2 H on its cations, at the vacancy that O71 leaves in a stack of amorphous HfO₂ on amorphous SiO₂, and in stacks of the same bonding, by the share of Zr among Hf and Zr", "what_changes": "the share of Zr among Hf and Zr", "about": "These values are gathered from the members' own records, and the series may have further members that aren't given here. A pair of members is compared in the methods that have both. The methods disagree on it if two put it in opposite orders, each by more than any stated margin, and it's otherwise too close to tell if one is within that margin. Signs are counted likewise. A percentage is null where the mean size is within the margin. Agreement between methods doesn't show that they're right.", "quantities": [{"quantity": "the barrier from the start, in eV", "methods_and_checks": ["Plane-wave PAW DFT, with waves that fade out about a cutoff of 510 eV and end at 561, the one k-point (¼, ¼, ¼) and 0.01 eV of Gaussian smearing. A learned potential proposed each route, and r²SCAN and HSE06 each relaxed its ends and its elastic band, unless a member's note says otherwise. The other hybrids are single points on HSE06's path, and the other functionals on r²SCAN's. Each member has its own lowest route, so the partner atoms can differ, as well as what the series changes. A route has a start and an end. Each is this route's own local minimum, with the reactants or the products side by side, and their lowest form can lie well under it. A site alone was relaxed once from the clean stack's structure, with no search for lower forms. Against 10 measured activation energies of H₂'s reaction with dangling bonds and of the H's loss, with zero-point terms, HSE06 was 0.35 eV off on average (16% of their size). That missed our marks, but beat predicting no change between like cases. The others' mean misses were: HISS 0.36 eV (17%), r²SCAN 0.39 eV (18%). At the Si and Ge of a channel, its barriers counted from H₂ in the gas were on average 0.33 eV too low (21%), and its energies to free an H atom 0.48 eV too high (18%). Some of the measured barriers count from H₂ dissolved in the oxide, which could move that first error by 0.1 eV (6%) either way. Those are all in Si, SiGe, SiC or SiO₂, and no other material's, passivant's or step's energy was checked."], "members": [{"member": "0%: a vacancy of O, with amorphous HfO₂", "note": "In HSE06 and r²SCAN the start's H₂ is stretched, so it is bound to the site and not free. In r²SCAN another route's start, with the reactants placed otherwise, lies 0.34 eV under this one's, so the barrier from there is that much higher.", "HSE06": 0.23, "HISS": 0.28, "r²SCAN": 0.18, "r²SCAN+rVV10": 0.19, "RPBE": 0.23}, {"member": "50%: a vacancy of O, with amorphous Hf₀.₅Zr₀.₅O₂", "note": "In HSE06 and r²SCAN the start's H₂ is stretched, so it is bound to the site and not free. In r²SCAN another route's start, with the reactants placed otherwise, lies 0.24 eV under this one's, so the barrier from there is that much higher.", "HSE06": 0.15, "HISS": 0.18, "r²SCAN": 0.1, "r²SCAN+rVV10": 0.11, "RPBE": 0.15}, {"member": "100%: a vacancy of O, with amorphous ZrO₂", "note": "In HSE06 and r²SCAN the start's H₂ is stretched, so it is bound to the site and not free. In r²SCAN an atom over 5 Å away moves by over 0.4 Å between the ends, so the energies may include a change in the stack itself. In r²SCAN another route's start, with the reactants placed otherwise, lies 0.29 eV under this one's, so the barrier from there is that much higher. The two paths differ in whether Zr28–O89 and Zr6–O79 change, so some of the functionals' spread may come from that.", "HSE06": 0.15, "HISS": 0.19, "r²SCAN": 0.12, "r²SCAN+rVV10": 0.12, "RPBE": 0.16}], "agreement": {"margin": 0.05, "all methods": {"on_each_member's_sign": {"agree": 3, "disagree": 0}, "on_each_pair's_order": {"agree": 2, "disagree": 0, "too_close_to_tell": 1}}, "HISS against HSE06": {"on_each_member's_sign": {"agree": 3, "disagree": 0}, "on_each_pair's_order": {"agree": 2, "disagree": 0, "too_close_to_tell": 1}, "mean_difference": 0.04, "mean_absolute_difference_as_percent_of_the_mean_size": 22.6, "mean_absolute_difference_in_changes_between_members_as_percent_of_their_mean_size": 25.0}, "r²SCAN against HSE06": {"on_each_member's_sign": {"agree": 3, "disagree": 0}, "on_each_pair's_order": {"agree": 2, "disagree": 0, "too_close_to_tell": 1}, "mean_difference": -0.0433, "mean_absolute_difference_as_percent_of_the_mean_size": 24.5, "mean_absolute_difference_in_changes_between_members_as_percent_of_their_mean_size": 25.0}, "r²SCAN+rVV10 against HSE06": {"on_each_member's_sign": {"agree": 3, "disagree": 0}, "on_each_pair's_order": {"agree": 2, "disagree": 0, "too_close_to_tell": 1}, "mean_difference": -0.0367, "mean_absolute_difference_as_percent_of_the_mean_size": 20.8, "mean_absolute_difference_in_changes_between_members_as_percent_of_their_mean_size": 12.5}, "RPBE against HSE06": {"on_each_member's_sign": {"agree": 3, "disagree": 0}, "on_each_pair's_order": {"agree": 2, "disagree": 0, "too_close_to_tell": 1}, "mean_difference": 0.00333, "mean_absolute_difference_as_percent_of_the_mean_size": 1.9, "mean_absolute_difference_in_changes_between_members_as_percent_of_their_mean_size": 12.5}}}, {"quantity": "the reverse barrier, in eV", "methods_and_checks": ["Plane-wave PAW DFT, with waves that fade out about a cutoff of 510 eV and end at 561, the one k-point (¼, ¼, ¼) and 0.01 eV of Gaussian smearing. A learned potential proposed each route, and r²SCAN and HSE06 each relaxed its ends and its elastic band, unless a member's note says otherwise. The other hybrids are single points on HSE06's path, and the other functionals on r²SCAN's. Each member has its own lowest route, so the partner atoms can differ, as well as what the series changes. A route has a start and an end. Each is this route's own local minimum, with the reactants or the products side by side, and their lowest form can lie well under it. A site alone was relaxed once from the clean stack's structure, with no search for lower forms. Against 10 measured activation energies of H₂'s reaction with dangling bonds and of the H's loss, with zero-point terms, HSE06 was 0.35 eV off on average (16% of their size). That missed our marks, but beat predicting no change between like cases. The others' mean misses were: HISS 0.36 eV (17%), r²SCAN 0.39 eV (18%). At the Si and Ge of a channel, its barriers counted from H₂ in the gas were on average 0.33 eV too low (21%), and its energies to free an H atom 0.48 eV too high (18%). Some of the measured barriers count from H₂ dissolved in the oxide, which could move that first error by 0.1 eV (6%) either way. Those are all in Si, SiGe, SiC or SiO₂, and no other material's, passivant's or step's energy was checked."], "members": [{"member": "0%: a vacancy of O, with amorphous HfO₂", "note": "In HSE06 and r²SCAN the start's H₂ is stretched, so it is bound to the site and not free. In r²SCAN another route's start, with the reactants placed otherwise, lies 0.34 eV under this one's, so the barrier from there is that much higher.", "HSE06": 1.4, "HISS": 1.59, "r²SCAN": 1.37, "r²SCAN+rVV10": 1.37, "RPBE": 1.23}, {"member": "50%: a vacancy of O, with amorphous Hf₀.₅Zr₀.₅O₂", "note": "In HSE06 and r²SCAN the start's H₂ is stretched, so it is bound to the site and not free. In r²SCAN another route's start, with the reactants placed otherwise, lies 0.24 eV under this one's, so the barrier from there is that much higher.", "HSE06": 1.29, "HISS": 1.48, "r²SCAN": 1.25, "r²SCAN+rVV10": 1.25, "RPBE": 1.1}, {"member": "100%: a vacancy of O, with amorphous ZrO₂", "note": "In HSE06 and r²SCAN the start's H₂ is stretched, so it is bound to the site and not free. In r²SCAN an atom over 5 Å away moves by over 0.4 Å between the ends, so the energies may include a change in the stack itself. In r²SCAN another route's start, with the reactants placed otherwise, lies 0.29 eV under this one's, so the barrier from there is that much higher. The two paths differ in whether Zr28–O89 and Zr6–O79 change, so some of the functionals' spread may come from that.", "HSE06": 1.31, "HISS": 1.49, "r²SCAN": 1.28, "r²SCAN+rVV10": 1.29, "RPBE": 1.13}], "agreement": {"margin": 0.05, "all methods": {"on_each_member's_sign": {"agree": 3, "disagree": 0}, "on_each_pair's_order": {"agree": 2, "disagree": 0, "too_close_to_tell": 1}}, "HISS against HSE06": {"on_each_member's_sign": {"agree": 3, "disagree": 0}, "on_each_pair's_order": {"agree": 2, "disagree": 0, "too_close_to_tell": 1}, "mean_difference": 0.187, "mean_absolute_difference_as_percent_of_the_mean_size": 14.0, "mean_absolute_difference_in_changes_between_members_as_percent_of_their_mean_size": 9.1}, "r²SCAN against HSE06": {"on_each_member's_sign": {"agree": 3, "disagree": 0}, "on_each_pair's_order": {"agree": 2, "disagree": 0, "too_close_to_tell": 1}, "mean_difference": -0.0333, "mean_absolute_difference_as_percent_of_the_mean_size": 2.5, "mean_absolute_difference_in_changes_between_members_as_percent_of_their_mean_size": 9.1}, "r²SCAN+rVV10 against HSE06": {"on_each_member's_sign": {"agree": 3, "disagree": 0}, "on_each_pair's_order": {"agree": 2, "disagree": 0, "too_close_to_tell": 1}, "mean_difference": -0.03, "mean_absolute_difference_as_percent_of_the_mean_size": 2.2, "mean_absolute_difference_in_changes_between_members_as_percent_of_their_mean_size": 18.2}, "RPBE against HSE06": {"on_each_member's_sign": {"agree": 3, "disagree": 0}, "on_each_pair's_order": {"agree": 2, "disagree": 0, "too_close_to_tell": 1}, "mean_difference": -0.18, "mean_absolute_difference_as_percent_of_the_mean_size": 13.5, "mean_absolute_difference_in_changes_between_members_as_percent_of_their_mean_size": 18.2}}}, {"quantity": "the reaction energy, in eV", "methods_and_checks": ["Plane-wave PAW DFT, with waves that fade out about a cutoff of 510 eV and end at 561, the one k-point (¼, ¼, ¼) and 0.01 eV of Gaussian smearing. A learned potential proposed each route, and r²SCAN and HSE06 each relaxed its ends and its elastic band, unless a member's note says otherwise. The other hybrids are single points on HSE06's path, and the other functionals on r²SCAN's. Each member has its own lowest route, so the partner atoms can differ, as well as what the series changes. A route has a start and an end. Each is this route's own local minimum, with the reactants or the products side by side, and their lowest form can lie well under it. A site alone was relaxed once from the clean stack's structure, with no search for lower forms. Against 10 measured activation energies of H₂'s reaction with dangling bonds and of the H's loss, with zero-point terms, HSE06 was 0.35 eV off on average (16% of their size). That missed our marks, but beat predicting no change between like cases. The others' mean misses were: HISS 0.36 eV (17%), r²SCAN 0.39 eV (18%). At the Si and Ge of a channel, its barriers counted from H₂ in the gas were on average 0.33 eV too low (21%), and its energies to free an H atom 0.48 eV too high (18%). Some of the measured barriers count from H₂ dissolved in the oxide, which could move that first error by 0.1 eV (6%) either way. Those are all in Si, SiGe, SiC or SiO₂, and no other material's, passivant's or step's energy was checked."], "members": [{"member": "0%: a vacancy of O, with amorphous HfO₂", "note": "In HSE06 and r²SCAN the start's H₂ is stretched, so it is bound to the site and not free. In r²SCAN another route's start, with the reactants placed otherwise, lies 0.34 eV under this one's, so the barrier from there is that much higher.", "HSE06": -1.17, "HISS": -1.31, "r²SCAN": -1.18, "r²SCAN+rVV10": -1.18, "RPBE": -1.0}, {"member": "50%: a vacancy of O, with amorphous Hf₀.₅Zr₀.₅O₂", "note": "In HSE06 and r²SCAN the start's H₂ is stretched, so it is bound to the site and not free. In r²SCAN another route's start, with the reactants placed otherwise, lies 0.24 eV under this one's, so the barrier from there is that much higher.", "HSE06": -1.14, "HISS": -1.3, "r²SCAN": -1.14, "r²SCAN+rVV10": -1.14, "RPBE": -0.95}, {"member": "100%: a vacancy of O, with amorphous ZrO₂", "note": "In HSE06 and r²SCAN the start's H₂ is stretched, so it is bound to the site and not free. In r²SCAN an atom over 5 Å away moves by over 0.4 Å between the ends, so the energies may include a change in the stack itself. In r²SCAN another route's start, with the reactants placed otherwise, lies 0.29 eV under this one's, so the barrier from there is that much higher. The two paths differ in whether Zr28–O89 and Zr6–O79 change, so some of the functionals' spread may come from that.", "HSE06": -1.15, "HISS": -1.3, "r²SCAN": -1.16, "r²SCAN+rVV10": -1.16, "RPBE": -0.97}], "agreement": {"margin": 0.05, "all methods": {"on_each_member's_sign": {"agree": 3, "disagree": 0}, "on_each_pair's_order": {"agree": 0, "disagree": 0, "too_close_to_tell": 3}}, "HISS against HSE06": {"on_each_member's_sign": {"agree": 3, "disagree": 0}, "on_each_pair's_order": {"agree": 0, "disagree": 0, "too_close_to_tell": 3}, "mean_difference": -0.15, "mean_absolute_difference_as_percent_of_the_mean_size": 13.0, "mean_absolute_difference_in_changes_between_members_as_percent_of_their_mean_size": null}, "r²SCAN against HSE06": {"on_each_member's_sign": {"agree": 3, "disagree": 0}, "on_each_pair's_order": {"agree": 0, "disagree": 0, "too_close_to_tell": 3}, "mean_difference": -0.00667, "mean_absolute_difference_as_percent_of_the_mean_size": 0.6, "mean_absolute_difference_in_changes_between_members_as_percent_of_their_mean_size": null}, "r²SCAN+rVV10 against HSE06": {"on_each_member's_sign": {"agree": 3, "disagree": 0}, "on_each_pair's_order": {"agree": 0, "disagree": 0, "too_close_to_tell": 3}, "mean_difference": -0.00667, "mean_absolute_difference_as_percent_of_the_mean_size": 0.6, "mean_absolute_difference_in_changes_between_members_as_percent_of_their_mean_size": null}, "RPBE against HSE06": {"on_each_member's_sign": {"agree": 3, "disagree": 0}, "on_each_pair's_order": {"agree": 0, "disagree": 0, "too_close_to_tell": 3}, "mean_difference": 0.18, "mean_absolute_difference_as_percent_of_the_mean_size": 15.6, "mean_absolute_difference_in_changes_between_members_as_percent_of_their_mean_size": null}}}, {"quantity": "the top's height over the separated reactants, with the site neutral, any molecule in the gas and any carrier at the band edge of the material that each member names, in eV", "methods_and_checks": ["Plane-wave PAW DFT, with waves that fade out about a cutoff of 510 eV and end at 561, the one k-point (¼, ¼, ¼) and 0.01 eV of Gaussian smearing. A learned potential proposed each route, and r²SCAN and HSE06 each relaxed its ends and its elastic band, unless a member's note says otherwise. The other hybrids are single points on HSE06's path, and the other functionals on r²SCAN's. Each member has its own lowest route, so the partner atoms can differ, as well as what the series changes. A route has a start and an end. Each is this route's own local minimum, with the reactants or the products side by side, and their lowest form can lie well under it. A site alone was relaxed once from the clean stack's structure, with no search for lower forms. Against 10 measured activation energies of H₂'s reaction with dangling bonds and of the H's loss, with zero-point terms, HSE06 was 0.35 eV off on average (16% of their size). That missed our marks, but beat predicting no change between like cases. The others' mean misses were: HISS 0.36 eV (17%), r²SCAN 0.39 eV (18%). At the Si and Ge of a channel, its barriers counted from H₂ in the gas were on average 0.33 eV too low (21%), and its energies to free an H atom 0.48 eV too high (18%). Some of the measured barriers count from H₂ dissolved in the oxide, which could move that first error by 0.1 eV (6%) either way. Those are all in Si, SiGe, SiC or SiO₂, and no other material's, passivant's or step's energy was checked."], "members": [{"member": "0%: a vacancy of O, with amorphous HfO₂", "note": "In HSE06 and r²SCAN the start's H₂ is stretched, so it is bound to the site and not free. In r²SCAN another route's start, with the reactants placed otherwise, lies 0.34 eV under this one's, so the barrier from there is that much higher.", "HSE06": 0.87, "HISS": 0.89, "r²SCAN": 0.72, "r²SCAN+rVV10": 0.61, "RPBE": 1.2}, {"member": "50%: a vacancy of O, with amorphous Hf₀.₅Zr₀.₅O₂", "note": "In HSE06 and r²SCAN the start's H₂ is stretched, so it is bound to the site and not free. In r²SCAN another route's start, with the reactants placed otherwise, lies 0.24 eV under this one's, so the barrier from there is that much higher.", "HSE06": 0.68, "HISS": 0.7, "r²SCAN": 0.53, "r²SCAN+rVV10": 0.43, "RPBE": 1.01}, {"member": "100%: a vacancy of O, with amorphous ZrO₂", "note": "In HSE06 and r²SCAN the start's H₂ is stretched, so it is bound to the site and not free. In r²SCAN an atom over 5 Å away moves by over 0.4 Å between the ends, so the energies may include a change in the stack itself. In r²SCAN another route's start, with the reactants placed otherwise, lies 0.29 eV under this one's, so the barrier from there is that much higher. The two paths differ in whether Zr28–O89 and Zr6–O79 change, so some of the functionals' spread may come from that.", "HSE06": 0.7, "HISS": 0.72, "r²SCAN": 0.58, "r²SCAN+rVV10": 0.48, "RPBE": 1.09}], "agreement": {"margin": 0.05, "all methods": {"on_each_member's_sign": {"agree": 3, "disagree": 0}, "on_each_pair's_order": {"agree": 2, "disagree": 0, "too_close_to_tell": 1}}, "HISS against HSE06": {"on_each_member's_sign": {"agree": 3, "disagree": 0}, "on_each_pair's_order": {"agree": 2, "disagree": 0, "too_close_to_tell": 1}, "mean_difference": 0.02, "mean_absolute_difference_as_percent_of_the_mean_size": 2.7, "mean_absolute_difference_in_changes_between_members_as_percent_of_their_mean_size": 0.0}, "r²SCAN against HSE06": {"on_each_member's_sign": {"agree": 3, "disagree": 0}, "on_each_pair's_order": {"agree": 2, "disagree": 0, "too_close_to_tell": 1}, "mean_difference": -0.14, "mean_absolute_difference_as_percent_of_the_mean_size": 18.7, "mean_absolute_difference_in_changes_between_members_as_percent_of_their_mean_size": 15.8}, "r²SCAN+rVV10 against HSE06": {"on_each_member's_sign": {"agree": 3, "disagree": 0}, "on_each_pair's_order": {"agree": 2, "disagree": 0, "too_close_to_tell": 1}, "mean_difference": -0.243, "mean_absolute_difference_as_percent_of_the_mean_size": 32.4, "mean_absolute_difference_in_changes_between_members_as_percent_of_their_mean_size": 21.1}, "RPBE against HSE06": {"on_each_member's_sign": {"agree": 3, "disagree": 0}, "on_each_pair's_order": {"agree": 2, "disagree": 0, "too_close_to_tell": 1}, "mean_difference": 0.35, "mean_absolute_difference_as_percent_of_the_mean_size": 46.7, "mean_absolute_difference_in_changes_between_members_as_percent_of_their_mean_size": 31.6}}}]}